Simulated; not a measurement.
{"step": "Mo(NH)Cl2* → Mo(HCl)NCl*", "face": "β-Mo₂N(001)", "about": "Part of a network of reactions for the thermal atomic layer deposition of Mo2N on itself. In rev-vdW-DF2 it had the lowest surface energy of 12 endings with the film's own formula, of 8 low-index faces that aren't polar, each in its smallest cell. In rev-vdW-DF2's tests of this slab with Cl, CO and an adatom, a finer k-mesh than the energies' moved an energy of adsorption by up to 0.03 eV (1.3%), a wider cell (where the site was the same) by 0.01 eV (0.4%), and more held layers by 0.01 eV (0.6%), where the percentages are of those energies' mean size. In rev-vdW-DF2 3.5% of the bulk crystal's phonon modes are imaginary, down to 125i cm⁻¹, so it may distort, though this slab didn't. By that functional's static energies this ending would take up more N wherever the film is stable, so a lone fragment here binds to a face that would probably be partly covered. Vibrations are taken on a rigid slab, so by the reduced mass the stretch of a bond to one of its N, other than H's, can be a quarter or more too low. The film is taken to be this form of the crystal, though it may grow in another, or be amorphous.", "method": "Plane-wave PAW DFT in our DFT code. rev-vdW-DF2 made the structures and vibrations, from starts that learned potentials proposed, and r²SCAN+rVV10, optB88-vdW and RPBE are single points on those structures. optB88-vdW is close kin to rev-vdW-DF2, so their agreement shows little, and RPBE has no dispersion, so it binds large fragments too weakly. A star marks what is adsorbed. Each fragment is alone in its cell on a clean face, where a film that grows is crowded and rough. Energies are electronic, with no zero-point energy unless they say so. The slab is Mo72N36, with its lowest 72 atoms held, in a cell of 1.08 nm² by 27.5 Å, with a dipole correction. Its k-mesh is 2×2 shifted for structures and 3×3 shifted for energies, which are extrapolated from a Gaussian smearing of 0.2 eV. Each energy had a search for lower electronic states. rev-vdW-DF2's also tested for a magnet, and the other methods have spin only where it found one. Wavenumbers are with the slab held still, so by the reduced mass the stretch of a bond to one of its atoms is too low, by up to about half where that atom is much the lighter. Reactants and products are each at their lowest found, and apart, from runs that aren't among those timed here. Atoms count as bonded within 1.22 times the sum of their covalent radii plus 0.1 Å, and hollows of different stacking aren't told apart.", "search": "The learned potential PET-MAD began 18 scans and 40 guesses with the bonds half made, and refined the lowest, which it also tried at 24 other places. Another learned potential climbed from 32 copies of the lowest tops. DFT tried 2 of the lowest paths, and a lower one may exist. Moves between sites and conformers are taken to be faster than the step. One calculator jumped between all these structures, which is the likely cause of any warning on its trajectory's energy.", "known_errors": ["Against 15 barriers of small molecules on Ru, Rh, Ir and NiAl, derived from measurements (three are those of functionals that match molecular beams, one of them RPBE), the mean absolute error was 0.41 eV (46% of the mean size) in rev-vdW-DF2, 0.50 (55%) in r²SCAN+rVV10, 0.35 (39%) in optB88-vdW and 0.16 (18%) in RPBE. On average rev-vdW-DF2 put the 7 from the gas 0.56 eV (77%) too low, the 5 splittings on the surface 0.29 eV (31%) too low and the 3 recombinations 0.28 eV (22%) too high. In rev-vdW-DF2, 29 differences between them of over 0.2 eV (0.87 on average) were 58% off, and 86% had the right sign. So rev-vdW-DF2 missed our pass mark (0.2 eV and 25%, with differences under 50% off and 85% right in sign). RPBE met it. Trends between faces are barely tested. No measured case had a halogen, a precursor or a large ligand, or was on Mo or a silicide.", "In all 26 whole reactions that were checked against tabulated enthalpies (of metal halides, carbonyls and RuO₄), all four methods put the way from the gaseous precursor to the film too far uphill, by a mean 1.6 to 1.9 eV a molecule (47% to 57% of the mean size). Their spread doesn't show this error, and how it's shared among the steps is unknown.", "A random 162 steps were searched again on PET-MAD alone, about three times as hard and from another seed. In rev-vdW-DF2 its top was over 0.1 eV lower (about 14% of a typical barrier) in 24, and that much higher in 11. Only 10 of the lower ones were converged saddles that lead to the products, and those were at most 0.5 eV lower.", "As a test of the program alone, VASP made r²SCAN+rVV10 single points on the same structures for 1099 steps of smaller fragments without spin. Its barriers differed from our DFT code's by a mean 0.004 eV (0.6% of their mean size), and by at most 0.03."], "outcome": "On the lowest proposed path DFT couldn't converge this step's saddle, so the barrier is only an estimate, which may be too high or too low. The top is no stationary point: DFT relaxed it with its reacting coordinates held where PET-MAD's path was highest, and with springs on any other bond within the adsorbate that was about to part. ", "reaction_energy_eV": {"rev-vdW-DF2": 1.81, "r²SCAN+rVV10": 1.95, "optB88-vdW": 1.82, "RPBE": 1.47, "range": "0.48 eV, 27% of their mean size (0.14 eV without RPBE)", "signs": "agree"}, "in_rev-vdW-DF2": {"apart": {"Mo(NH)Cl2*": "Mo to 4 Mo; Cl to 1 Mo (×2); N to 1 Mo", "Mo(HCl)NCl*": "Mo to 4 Mo; Cl to 1 Mo; N to 1 Mo"}, "at_the_top": {"bonds_to_the_slab_Å": {"Mo1–Mo(s)": [2.45, 2.57, 2.99, 3.08], "Cl2–Mo(s)": [2.54], "N4–Mo(s)": [2.08, 2.15]}, "own_bonds_Å": {"Mo1–Cl2": 2.46, "Mo1–Cl3": 2.73, "Mo1–N4": 1.82, "Cl3–H5": 1.32}, "bader_charge_e": -0.82, "bader_charges_e": {"Mo1": 0.95, "Cl2": -0.6, "Cl3": -0.33, "N4": -1.18, "H5": 0.34}, "work_function_eV": {"clean": 4.15, "with_it": 4.11}, "d_band_centre_of_the_bonded_atoms_when_clean_eV": -0.3, "largest_move_of_a_slab_atom_Å": 0.23, "wavenumbers_cm-1": "35i 38 87 105 121 144 182 193 216 275 285 359 448 744 2485"}}, "run_times": ["a search for a fragment's poses with the learned potential PET-MAD (113 atoms): 770 s on 16 vCPUs (AMD EPYC).", "a search for a step's saddles with the learned potential PET-MAD (113 atoms): 2,067 s on 16 vCPUs (Intel Xeon).", "rev-vdW-DF2 search for a saddle and its ends in our DFT code, with the learned potential PET-MAD choosing the steps, 2 runs (113 atoms): 856 to 3,208 s each on 16 vCPUs (AMD EPYC, Intel Xeon).", "rev-vdW-DF2 relaxation of a slab in our DFT code (108 atoms): 56 s on 16 vCPUs (AMD EPYC).", "rev-vdW-DF2 single point on a slab in our DFT code, with a search for lower electronic states, 3 runs (108 to 113 atoms): 31 to 1,487 s each on 16 vCPUs (AMD EPYC, Intel Xeon).", "r²SCAN+rVV10 single point on a slab in our DFT code, with a search for lower electronic states, 2 runs (108 to 113 atoms): 227 to 259 s each on 16 vCPUs (AMD EPYC).", "optB88-vdW single point on a slab in our DFT code, with a search for lower electronic states, 2 runs (108 to 113 atoms): 89 to 95 s each on 16 vCPUs (AMD EPYC, Intel Xeon).", "RPBE single point on a slab in our DFT code, with a search for lower electronic states, 2 runs (108 to 113 atoms): 65 to 122 s each on 16 vCPUs (AMD EPYC, Intel Xeon).", "searches for saddles and their ends with a learned potential, and not DFT (113 atoms): 34 s on one shared H100.", "rev-vdW-DF2 force constants of an adsorbate by finite differences in our DFT code (113 atoms): 1,649 s on 16 vCPUs (Intel Xeon)."]}